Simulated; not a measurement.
{"formula": "Fe2IrB", "space_group": "Cmcm", "property": "Bader charges", "method": {"name": "r²SCAN, with Bader's analysis of the density", "program": "our DFT code", "known_error": "In our tests on over 100 crystals, our DFT code's and VASP's mean charges of an element differed by 0.01 e in the median, and by about 0.3 e at most, in perchlorates, where our DFT code's match a calculation with all the electrons."}, "notes": ["A Bader charge is not an oxidation state: in a salt it's usually smaller, and in an alloy it also counts how the atoms share the space.", "Our own script averages the atoms' charges, and gives any maximum of the density on a bond between two like atoms of a non-metal or metalloid to those atoms.", "Electrons between the atoms, as in an electride, count as an atom's unless the density has a maximum there.", "The values leave out spin–orbit coupling.", "The remaining notes are on the crystal's structure and ground state.", "r²SCAN puts the magnetic metals Cr, Fe and Co too low in energy beside many of their compounds, so one that has been made can seem unstable, most of all where that element is among its competing phases.", "r²SCAN can give a metal moments that are too large, or that the real one lacks, and can choose the wrong order."], "structure": {"cell": {"a": 2.843, "b": 8.631, "c": 7.011}, "sites": [["Fe", "8f", 0, 0.1435, 0.0608], ["Ir", "4c", 0, 0.4317, 0.25], ["B", "4c", 0, 0.7418, 0.25]], "relaxed_in": "r²SCAN", "starting_structure": "a calculated one from the Alexandria database"}, "values": {"mean_charges_e": {"Fe": 0.54, "Ir": -0.69, "B": -0.4}, "mean_basin_volumes_Å3": {"Fe": 9.5, "Ir": 16.6, "B": 7.5}}, "ground_state": {"method": "r²SCAN", "program": "our DFT code", "energy_above_hull_meV_per_atom": 50, "magnetic_order": "ferromagnetic"}, "run_times": {"this_property": ["Our DFT code, r²SCAN single point with Bader charges (8 atoms, 960 k-points, spin-polarised): 23 s on 16 vCPUs (AMD EPYC)."]}}